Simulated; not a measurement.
{"formula": "LuVO4", "space_group": "P4/nbm", "property": "Bader charges", "method": {"name": "r²SCAN, with Bader's analysis of the density", "program": "our DFT code", "known_error": "In our tests on over 100 crystals, our DFT code's and VASP's mean charges of an element differed by 0.01 e in the median, and by about 0.3 e at most, in perchlorates, where our DFT code's match a calculation with all the electrons."}, "notes": ["A Bader charge is not an oxidation state: in a salt it's usually smaller, and in an alloy it also counts how the atoms share the space.", "Our own script averages the atoms' charges, and gives any maximum of the density on a bond between two like atoms of a non-metal or metalloid to those atoms.", "The remaining notes are on the crystal's structure and ground state.", "In our tests on thirteen oxides of pentavalent V, the gap in r²SCAN was from 13% narrower than the measured one to 30% wider, and more often wider."], "structure": {"origin_choice": 2, "cell": {"a": 5.335, "c": 4.714}, "sites": [["Lu", "2a", 0.25, 0.25, 0], ["V", "2d", 0.75, 0.25, 0.5], ["O", "8m", 0.0767, 0.9233, 0.2587]], "relaxed_in": "r²SCAN", "starting_structure": "a calculated one from the Open Quantum Materials Database"}, "values": {"mean_charges_e": {"Lu": 2.29, "V": 2.32, "O": -1.15}, "mean_basin_volumes_Å3": {"Lu": 11.5, "V": 6.7, "O": 12.2}}, "ground_state": {"method": "r²SCAN", "program": "our DFT code", "energy_above_hull_meV_per_atom": 75, "magnetic_order": "none"}, "notes_on_the_results": {"notes": ["The remaining notes are on the crystal's structure and ground state.", "The crystal's relaxation began in space group P2/c with 12 atoms in the primitive cell, and ended within 0.03 Å of the higher symmetry of space group P4/nbm.", "The crystal lies 75 meV per atom above another structure of this formula, a measured one (COD 9013518) in space group I4_1/amd."]}, "run_times": {"this_property": ["Our DFT code, r²SCAN single point with Bader charges (12 atoms, 280 k-points): 28 s on 4 vCPUs (AMD EPYC)."]}}